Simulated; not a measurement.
{"subject": "A step of wet etching: the P–O bond of PO(OH)₂–OPO(OH)₂, attacked in water by H₃O⁺ (hydrolysis), with 3 further water molecules", "context": "The cluster is a free molecule that stands for one site of phosphosilicate glass, with no lattice to hold it. The etchant is met in acid baths. Clusters and etchants are crossed systematically, so this needn't be a workable etch, and one step's rate isn't a film's etch rate.", "cluster_smiles": "O=P(O)(O)[O:2][P:1](=O)(O)O", "etchant_smiles": "[OH3+:3]", "numbered_atoms": "1 is the centre, 2 leaves it, and 3 or an atom like it attacks. Protons on N, O, S and halogens are free to move, so the names are of the starting forms.", "total_charge": 1, "method": {"search": "A learned potential (OrbMol-v2), with a correction for the solvent that we fitted to DFT, searched at random for the complexes, intermediates and saddles, with protons passing directly or by way of the other molecules. It kept only paths on which the named etchant breaks the named bond, though a water may bind the centre too, and which leave the cluster's other bonds whole. So an attack by another of the molecules, on another bond or on a capping group may be faster. Most of that search ran on a quicker network that we taught to copy the potential, which then refined the lowest. All structures are closed shells, so no path by way of radicals, or of the solid's own electrons and holes, was searched.", "structures_and_vibrations": "B3LYP-D4 in PySCF, in a C-PCM continuum of water with SMD's radii (but at least 2 Å for metals), then converged the lowest candidates, followed each saddle downhill to both its ends by relaxations in short steps, and gave the vibrations, by differences of its forces. Its basis is def2-SVP on H to F, and def2-TZVP on heavier atoms without the main groups' f functions, with diffuse functions on N, chalcogens and halogens. Every structure, vibration and energy here is from DFT or beyond. ", "energies": "Final energies are single points by PySCF, in the def2-TZVPD basis with density fitting, in SMD's continuum of water at 25 °C, with SMD18's radii for Br and I and at least 2 Å for each metal. Elements past Kr have def2's scalar-relativistic core potentials, and there is no other relativity, no spin–orbit coupling and no counterpoise correction. The second continuum is C-PCM, with 1.2 times the van der Waals radii (1.32 Å for H, and at least 2.4 Å for metals) and no surface tensions. The values in a vacuum are on the same structures. There most ions with two or more negative charges don't bind their last electrons, which only the basis holds in. CCSD(T) is a composite estimate of its basis limit in a vacuum, with ωB97M-V's solvation energy added: Hartree–Fock in quadruple zeta, MP2's correlation extrapolated from triple and quadruple zeta (both by PySCF), and Psi4's DLPNO-CCSD(T) less its local MP2 in triple zeta, with its normal cut-offs, but for a tight one on pairs and looser ones on triples. The bases are jun-cc-pV(n+d)Z for H, B to F and Al to Cl, cc-pwCVnZ for the d block, and aug-cc-pwCVnZ less its highest diffuse shell for the heavier p block, with core potentials from Cu on. The d block's outer cores and the heavier p block's d shells are correlated, and other cores are frozen. On 14 small reactions of ours, the local approximation was 0.014 eV (0.6% of their mean size) from canonical CCSD(T) on average, and at most 0.04 eV (3%), and bound every complex a little too weakly.", "charges_and_bond_orders": "Charges, Wiberg's bond orders (both in intrinsic atomic orbitals) and frontier levels are ωB97M-V's in SMD. Atoms are numbered by their lines in that point's own structure, and angles are in degrees.", "free_energies": "A free energy adds to each method's energy the zero-point and thermal terms of a rigid rotor and harmonic oscillator, with Grimme's free-rotor entropy for soft modes, at 1 mol/L. Each state is the lowest arrangement that was found for it, with no symmetry number or entropy of conformers, so values are for one bond. Changes of conformer and of hydrogen bonds, the moves of protons away from an intermediate's centre or within the reactants' and products' complexes, and a metal's uptake of water are all taken to be fast.", "barriers_and_rates": "The barrier is the largest rise in free energy along the path, from the separate reactants, their complex, or any intermediate that is reached before that rise's top. B3LYP-D4, with estimated thermal terms, judges which minima off the path are so reached. But where such a minimum seemed deep enough to raise the barrier, and its way in lay within about 30 kJ/mol of that top, ωB97M-V at 25 °C settles it for all methods. Every method's barrier is along the path that is lowest by ωB97M-V, which needn't be its own lowest. Rates are Eyring's, with no tunnelling or recrossing. The continuum is that of pure water at 25 °C at every temperature, which is a rough stand-in for a hot or concentrated bath, and its own entropy is counted in the energy. Bringing molecules together costs a gas's entropy here, so a barrier from the separate reactants probably grows too fast with temperature, by roughly 15 kJ/mol in 100 K, and these rates give no reliable activation energy."}, "known_errors": "These calculations missed their check against measurements, in every method. On 31 measured rates of molecules in water, ωB97M-V's barriers are 13 kJ/mol (17%) off on average, which is over a hundredfold in rate. It orders 49 of 53 clearly different pairs of molecules' rates rightly, but its differences are about as far off as the measured ones are large. Against 19 etch rates of Si, Ge and their compounds, each taken as one site's barrier, it's 27 kJ/mol (30%) off, and orders only 16 of 21 clear pairs rightly, so it doesn't predict selectivities. Its 22 activation energies are 30 kJ/mol (51%) too low on average. No molecule tested an oxidation, fluoride's attack on Si, or any bond of Si or Ge but Si–O, and nothing tested HfO₂, ZrO₂, a low-k film or any III–V compound but AlN. For 11 hydrolyses on phosphorus, ωB97M-V's barriers are 12 kJ/mol (12%) off on average. H₃O⁺ has to stay beside the bond, and one of its own few waters attacks, so its barrier is probably higher than in a bath. Water's own path also runs in such a bath, so a barrier above water's doesn't mean that this etchant slows the step. In our own tests, three new searches in place of the one, with an earlier and less thorough way of following them up, moved 102 barriers by 4 kJ/mol (6%) on average, 13 of them by over 10, and by at most 26. Converging and vibrating the structures again in a triple-zeta basis on every atom moved 21 smaller cases' barriers by 1.2 kJ/mol (1.4%) on average, and by at most 4. The forces leave out the grid's response. Adding it, on a finer grid, moved 34 structures' free energies by 0.3 kJ/mol on average (0.4% of a typical barrier), and by at most 3.", "separate_reactants": {"about": "The zero of every level is the cluster alone at 1 mol/L, and the etchant together with its waters at 1 mol/L, each in the continuum.", "cluster": {"centre": "P6", "centre's_charge": 2.28, "centre's_neighbours": [{"atoms": "P6–O5", "group": "O(P), which leaves", "length_ang": 1.608, "bond_order": 0.7, "charge": -0.93, "hydrogen_bonds_accepted": 0}, {"atoms": "P6–O7", "group": "O", "length_ang": 1.475, "bond_order": 1.2, "charge": -1.03, "hydrogen_bonds_accepted": 1, "angle_from_the_leaving_atom": 110}, {"atoms": "P6–O8", "group": "OH", "length_ang": 1.564, "bond_order": 0.82, "charge": -0.83, "hydrogen_bonds_accepted": 0, "angle_from_the_leaving_atom": 106}, {"atoms": "P6–O9", "group": "OH", "length_ang": 1.561, "bond_order": 0.82, "charge": -0.83, "hydrogen_bonds_accepted": 0, "angle_from_the_leaving_atom": 104}], "highest_filled_eV": -11.633, "lowest_empty_eV": 0.634}, "etchant_with_its_waters": {"molecules": "H₃O⁺ + 3 H₂O", "highest_filled_eV": -12.24, "imaginary_modes_counted_as_real_per_cm": ["30i"]}}, "mechanism": "associative: the centre takes a new group, and the bond breaks afterwards", "lowest_path_found": [{"point": "the reactants' complex", "molecules": "H₄P₂O₇ + H₃O⁺ + 3 H₂O", "energy_without_thermal_terms_by_ωB97M-V_kJ_per_mol": -76.9, "centre": "P6", "centre's_charge": 2.3, "centre's_neighbours": [{"atoms": "P6–O5", "group": "O(P), which leaves", "length_ang": 1.605, "bond_order": 0.69, "charge": -0.94, "hydrogen_bonds_accepted": 0}, {"atoms": "P6–O7", "group": "OH", "length_ang": 1.561, "bond_order": 0.83, "charge": -0.86, "hydrogen_bonds_accepted": 0, "angle_from_the_leaving_atom": 106}, {"atoms": "P6–O8", "group": "OH", "length_ang": 1.541, "bond_order": 0.88, "charge": -0.88, "hydrogen_bonds_accepted": 0, "angle_from_the_leaving_atom": 103}, {"atoms": "P6–O9", "group": "O", "length_ang": 1.483, "bond_order": 1.13, "charge": -1.0, "hydrogen_bonds_accepted": 1, "angle_from_the_leaving_atom": 112}]}, {"point": "saddle 1", "what": "Between the two ends of its descents, P6–O11 forms and H20 moves from O11 to O9.", "unstable_mode_per_cm": "108i", "that_mode_mostly_changes": ["P6–O11"], "free_energy_at_25_C_kJ_per_mol": {"ωB97M-V": 72.8, "PBE0-D3(BJ)": 71.2, "r²SCAN-D4": 67.7, "LC-ωPBE-D3(BJ)": 74.3, "CCSD(T)": 78.9, "ωB97M-V in C-PCM": 70.9}, "energy_without_thermal_terms_by_ωB97M-V_kJ_per_mol": 8.9, "note": "By ωB97M-V, with the thermal terms, it lies under a neighbouring minimum, and so is no barrier from that side.", "centre": "P6", "centre's_charge": 2.27, "centre's_neighbours": [{"atoms": "P6–O5", "group": "O(P), which leaves", "length_ang": 1.634, "bond_order": 0.68, "charge": -0.94, "hydrogen_bonds_accepted": 0}, {"atoms": "P6–O7", "group": "OH", "length_ang": 1.551, "bond_order": 0.88, "charge": -0.84, "hydrogen_bonds_accepted": 0, "angle_from_the_leaving_atom": 100}, {"atoms": "P6–O8", "group": "OH", "length_ang": 1.558, "bond_order": 0.88, "charge": -0.84, "hydrogen_bonds_accepted": 0, "angle_from_the_leaving_atom": 101}, {"atoms": "P6–O9", "group": "OH", "length_ang": 1.567, "bond_order": 0.85, "charge": -0.81, "hydrogen_bonds_accepted": 0, "angle_from_the_leaving_atom": 93}, {"atoms": "P6–O11", "group": "OH₂", "length_ang": 2.131, "bond_order": 0.26, "charge": -0.72, "hydrogen_bonds_accepted": 0, "angle_from_the_leaving_atom": 175}]}, {"point": "intermediate 1", "what": "an adduct", "molecules": "H₇P₂O₈⁺ + 3 H₂O", "free_energy_at_25_C_kJ_per_mol": {"ωB97M-V": 73.2, "PBE0-D3(BJ)": 71.5, "r²SCAN-D4": 68.6, "LC-ωPBE-D3(BJ)": 73.2, "CCSD(T)": 78.5, "ωB97M-V in C-PCM": 72.8}, "energy_without_thermal_terms_by_ωB97M-V_kJ_per_mol": -2.8, "centre": "P6", "centre's_charge": 2.25, "centre's_neighbours": [{"atoms": "P6–O5", "group": "O(P), which leaves", "length_ang": 1.693, "bond_order": 0.59, "charge": -0.96, "hydrogen_bonds_accepted": 0}, {"atoms": "P6–O7", "group": "OH", "length_ang": 1.573, "bond_order": 0.84, "charge": -0.84, "hydrogen_bonds_accepted": 0, "angle_from_the_leaving_atom": 93}, {"atoms": "P6–O8", "group": "OH", "length_ang": 1.572, "bond_order": 0.84, "charge": -0.84, "hydrogen_bonds_accepted": 0, "angle_from_the_leaving_atom": 97}, {"atoms": "P6–O9", "group": "OH", "length_ang": 1.571, "bond_order": 0.85, "charge": -0.84, "hydrogen_bonds_accepted": 0, "angle_from_the_leaving_atom": 93}, {"atoms": "P6–O11", "group": "OH₂", "length_ang": 1.848, "bond_order": 0.44, "charge": -0.67, "hydrogen_bonds_accepted": 0, "angle_from_the_leaving_atom": 177}]}, {"point": "saddle 2", "what": "Between the two ends of its descents, P6–O5 breaks, H16 moves from O8 to O1, H18 moves from O11 to O12 and H21 moves from O11 to O10.", "unstable_mode_per_cm": "201i", "that_mode_mostly_changes": ["O5–P6", "O12–H18"], "free_energy_at_25_C_kJ_per_mol": {"ωB97M-V": 75.7, "PBE0-D3(BJ)": 68.6, "r²SCAN-D4": 60.9, "LC-ωPBE-D3(BJ)": 73.6, "CCSD(T)": 85.7, "ωB97M-V in C-PCM": 78.5}, "energy_without_thermal_terms_by_ωB97M-V_kJ_per_mol": 19.3, "centre": "P6", "centre's_charge": 2.26, "centre's_neighbours": [{"atoms": "P6–O5", "group": "O(P), which leaves", "length_ang": 2.128, "bond_order": 0.27, "charge": -1.03, "hydrogen_bonds_accepted": 0}, {"atoms": "P6–O7", "group": "OH", "length_ang": 1.554, "bond_order": 0.88, "charge": -0.83, "hydrogen_bonds_accepted": 0, "angle_from_the_leaving_atom": 86}, {"atoms": "P6–O8", "group": "OH", "length_ang": 1.541, "bond_order": 0.92, "charge": -0.85, "hydrogen_bonds_accepted": 0, "angle_from_the_leaving_atom": 89}, {"atoms": "P6–O9", "group": "OH", "length_ang": 1.573, "bond_order": 0.84, "charge": -0.81, "hydrogen_bonds_accepted": 0, "angle_from_the_leaving_atom": 81}, {"atoms": "P6–O11", "group": "OH₂", "length_ang": 1.651, "bond_order": 0.64, "charge": -0.72, "hydrogen_bonds_accepted": 0, "angle_from_the_leaving_atom": 173}], "other_changing_bonds": [{"atoms": "O1–H16", "length_ang": 1.445, "bond_order": 0.23}, {"atoms": "O8–H16", "length_ang": 1.055, "bond_order": 0.59}, {"atoms": "O10–H21", "length_ang": 1.372, "bond_order": 0.28}, {"atoms": "O11–H18", "length_ang": 1.096, "bond_order": 0.53}, {"atoms": "O11–H21", "length_ang": 1.086, "bond_order": 0.55}, {"atoms": "O12–H18", "length_ang": 1.352, "bond_order": 0.29}]}, {"point": "the products' complex", "molecules": "2 H₃PO₄ + H₃O⁺ + 2 H₂O", "energy_without_thermal_terms_by_ωB97M-V_kJ_per_mol": -93.8, "centre": "P6", "centre's_charge": 2.29, "centre's_neighbours": [{"atoms": "P6–O5", "group": "OH(P), which leaves", "length_ang": 3.597, "bond_order": 0, "charge": -0.87, "hydrogen_bonds_accepted": 0}, {"atoms": "P6–O7", "group": "OH", "length_ang": 1.571, "bond_order": 0.8, "charge": -0.84, "hydrogen_bonds_accepted": 0}, {"atoms": "P6–O8", "group": "OH", "length_ang": 1.572, "bond_order": 0.81, "charge": -0.87, "hydrogen_bonds_accepted": 0}, {"atoms": "P6–O9", "group": "O", "length_ang": 1.488, "bond_order": 1.11, "charge": -1.02, "hydrogen_bonds_accepted": 1}, {"atoms": "P6–O11", "group": "OH", "length_ang": 1.566, "bond_order": 0.82, "charge": -0.87, "hydrogen_bonds_accepted": 0}]}], "barrier": {"range_over_the_methods_kJ_per_mol": 11.4, "that_range_as_percent_of_ωB97M-V's_barrier": 14, "by_ωB97M-V_it_runs": "from the reactants' complex to saddle 2", "its_parts_by_ωB97M-V_kJ_per_mol": {"energy_in_a_vacuum": 33.0, "the_continuum": 63.3, "zero_point_energy": -13.1, "thermal_enthalpy": 0.7, "minus_T_times_entropy": -1.6}, "the_same_rise_by_the_structures'_B3LYP-D4_kJ_per_mol": 103.1}, "rates": [{"celsius": 25, "barrier_by_ωB97M-V_kJ_per_mol": 82.3, "log10_of_the_rate_per_second_with_1_mol_per_L_of_etchant": {"ωB97M-V": -1.6, "PBE0-D3(BJ)": -3.0, "r²SCAN-D4": -2.4, "LC-ωPBE-D3(BJ)": -1.8, "CCSD(T)": -3.0, "ωB97M-V in C-PCM": -1.0}, "log10_of_the_dilute_rate_constant_from_the_separate_reactants_by_ωB97M-V_L_per_mol_s": -0.5}, {"celsius": 80, "barrier_by_ωB97M-V_kJ_per_mol": 87.1, "log10_of_the_rate_per_second_with_1_mol_per_L_of_etchant": {"ωB97M-V": 0.0, "PBE0-D3(BJ)": -0.5, "r²SCAN-D4": 0.0, "LC-ωPBE-D3(BJ)": 0.3, "CCSD(T)": -1.5, "ωB97M-V in C-PCM": -0.4}}, {"celsius": 160, "barrier_by_ωB97M-V_kJ_per_mol": 103.6, "log10_of_the_rate_per_second_with_1_mol_per_L_of_etchant": {"ωB97M-V": 0.5, "PBE0-D3(BJ)": 0.9, "r²SCAN-D4": 1.3, "LC-ωPBE-D3(BJ)": 0.7, "CCSD(T)": -0.8, "ωB97M-V in C-PCM": 0.1}}], "net_reaction": {"about": "That bond's reaction with the neutral reagent, between separate molecules in the continuum with no explicit water, each at 1 mol/L but for water, which is pure. Against eight measured equilibria, ωB97M-V's net reactions are 28 kJ/mol (109%) too favourable for the four in which HF replaces a borate's OH, and 6 (47%) off on average for the rest.", "smiles": "O + O=P(O)(O)OP(=O)(O)O >> O=P(O)(O)O + O=P(O)(O)O", "free_energy_at_25_C_kJ_per_mol": {"ωB97M-V": -27.7, "PBE0-D3(BJ)": -26.0, "r²SCAN-D4": -27.0, "LC-ωPBE-D3(BJ)": -25.9, "CCSD(T)": -26.2, "ωB97M-V in C-PCM": -25.3}, "energy_without_thermal_terms_by_ωB97M-V_kJ_per_mol": -11.7}, "other_saddles_or_held_points": {"about": "These are the structures' own B3LYP-D4 energies, with no thermal terms, above the reactants' complex. None is on the paths above.", "list": [{"between": ["the products' complex", "an adduct"], "is_a_saddle": true, "energy_kJ_per_mol": 94.7, "changing_bonds_ang": ["O–P 2.12"]}, {"between": ["the products' complex", "an adduct"], "is_a_saddle": true, "energy_kJ_per_mol": 118.1, "changing_bonds_ang": ["O–P 1.95", "P–O 1.80", "O–H 1.06", "O–H 1.43"]}, {"between": ["the reactants' complex", "an adduct"], "is_a_saddle": true, "energy_kJ_per_mol": 120.8, "changing_bonds_ang": ["O–H 1.06", "P–O 2.17", "O–H 1.42"]}, {"between": ["intermediate 1", "an adduct"], "is_a_saddle": true, "energy_kJ_per_mol": 132.2, "changing_bonds_ang": ["O–H 1.21", "O–H 1.20"]}]}, "starts_in_the_search": 8108, "series": ["PO(OH)₂ bound to a bridge, in which what changes is the group that leaves", "PO(OH)₂–OPO(OH)₂ with each etchant"], "structures_ang": {"the separate cluster": ["O -0.578 -0.201 -2.831", "P -0.527 -0.591 -1.422", "O -1.916 -0.694 -0.712", "O 0.151 -1.978 -1.102", "O 0.312 0.488 -0.564", "P 0.340 0.759 1.021", "O -0.863 0.176 1.643", "O 1.729 0.255 1.533", "O 0.574 2.297 1.148", "H -1.868 -0.530 0.266", "H 1.006 -2.145 -1.539", "H 1.813 -0.707 1.668", "H -0.173 2.870 0.891"], "the reactants' complex": ["O 0.530 -2.037 -0.421", "P 1.488 -0.809 -0.439", "O 2.243 -0.683 0.910", "O 2.412 -0.853 -1.597", "O 0.556 0.490 -0.444", "P -0.662 1.149 -1.254", "O -1.743 0.031 -1.386", "O -1.133 2.272 -0.308", "O -0.241 1.644 -2.587", "O 1.887 0.670 -3.576", "O -1.355 1.643 2.111", "O -1.790 -1.554 0.727", "O 0.618 -0.199 2.874", "H 1.652 -0.516 1.724", "H 1.000 1.098 -3.255", "H -1.249 2.008 0.706", "H -0.671 0.980 2.367", "H 1.704 0.156 -4.385", "H -2.210 1.221 2.295", "H 2.161 0.012 -2.831", "H -0.315 -1.951 0.122", "H -1.903 -0.534 -0.570", "H -1.783 -1.093 1.583", "H -2.446 -2.266 0.806", "H 1.061 0.143 3.669", "H 0.187 -1.023 3.160"], "saddle 1": ["O 1.207 1.161 1.556", "P 0.779 1.955 0.370", "O 1.907 2.506 -0.550", "O -0.080 3.202 0.673", "O -0.095 1.005 -0.579", "P -0.316 -0.612 -0.668", "O 0.612 -0.947 -1.866", "O 0.137 -1.045 0.758", "O -1.851 -0.481 -0.957", "O 2.391 0.836 -2.521", "O -0.760 -2.687 -0.857", "O -1.575 -3.732 1.423", "O -1.719 3.119 2.615", "H 2.184 1.900 -1.307", "H -0.735 3.141 1.470", "H 0.583 -0.286 1.270", "H -1.267 3.186 3.472", "H -1.785 -4.679 1.385", "H 2.248 1.239 -3.395", "H -2.292 -1.317 -1.195", "H -1.034 -3.118 0.010", "H 3.280 0.442 -2.555", "H 0.012 -3.178 -1.183", "H -0.912 -3.653 2.129", "H -2.197 2.274 2.649", "H 1.280 -0.231 -2.145"], "intermediate 1": ["O 1.896 0.424 2.479", "P 1.401 1.415 1.484", "O 2.522 2.115 0.645", "O 0.559 2.583 2.095", "O 0.465 0.724 0.431", "P -0.159 -0.823 0.140", "O 0.552 -0.935 -1.259", "O 0.505 -1.534 1.375", "O -1.645 -0.323 0.231", "O 2.588 0.795 -1.658", "O -0.923 -2.468 -0.218", "O -2.489 -2.494 -2.198", "O -1.957 2.086 1.411", "H 2.680 1.666 -0.243", "H -0.429 2.491 1.915", "H 1.097 -0.940 1.929", "H -2.584 1.998 2.148", "H -3.239 -3.096 -2.060", "H 2.472 1.378 -2.428", "H -1.755 0.602 0.603", "H -0.263 -3.175 -0.333", "H 3.396 0.287 -1.842", "H -1.561 -2.493 -1.044", "H -2.054 -2.810 -3.008", "H -2.336 2.771 0.833", "H 1.260 -0.245 -1.428"], "saddle 2": ["O 1.524 0.943 2.517", "P 0.347 1.837 2.210", "O 0.748 3.227 1.591", "O -0.367 2.335 3.538", "O -0.636 1.134 1.279", "P -0.314 -0.637 0.144", "O -0.070 0.310 -1.064", "O 0.867 -0.977 1.074", "O -1.799 -0.891 0.595", "O 1.905 -2.889 -1.537", "O -0.251 -2.051 -0.707", "O -1.994 -2.659 -2.314", "O 0.395 2.905 -1.023", "H 0.678 3.226 0.592", "H -0.509 1.636 4.200", "H 1.232 -0.225 1.718", "H -0.341 3.429 -1.382", "H -1.048 -2.294 -1.420", "H 2.450 -3.240 -0.811", "H -2.143 -0.154 1.136", "H 0.716 -2.398 -1.059", "H 2.432 -2.175 -1.934", "H -2.836 -2.849 -1.865", "H -2.185 -1.929 -2.927", "H 1.150 3.082 -1.610", "H 0.049 1.303 -0.941"], "the products' complex": ["O 0.158 0.357 1.643", "P -0.706 1.579 1.478", "O -0.428 2.338 0.150", "O -0.441 2.715 2.528", "O -2.217 1.222 1.616", "P -1.847 -1.822 -0.265", "O -2.453 -3.264 -0.414", "O -0.575 -1.983 0.644", "O -2.864 -0.903 0.315", "O 2.583 0.207 0.988", "O -1.373 -1.443 -1.708", "O 2.591 0.007 -1.566", "O -0.007 0.788 -1.890", "H -0.271 1.751 -0.669", "H -0.611 2.487 3.460", "H -0.264 -1.127 1.066", "H -0.153 1.234 -2.740", "H 2.622 0.097 -0.034", "H 1.586 0.286 1.277", "H -2.513 0.379 1.118", "H -0.856 -0.577 -1.793", "H 2.958 -0.596 1.395", "H 2.753 -0.896 -1.889", "H 3.272 0.560 -1.987", "H 0.951 0.535 -1.870", "H -1.895 -3.931 -0.853"]}, "run_times": ["search by a learned potential (OrbMol-v2) plus a model of solvation (26 atoms): 753 s on 32 vCPUs (AMD EPYC).", "convergence of saddles, with the descents to their ends, by B3LYP-D4 in C-PCM water, in PySCF, 6 runs (26 atoms): 518 to 1,745 s each on 8 vCPUs (AMD EPYC).", "relaxation of the lowest candidates by B3LYP-D4 in C-PCM water, in PySCF, 3 runs (26 atoms): 435 to 814 s each on 8 vCPUs (AMD EPYC).", "vibrations by B3LYP-D4 in C-PCM water, in PySCF, 6 runs (13 to 26 atoms): 188 to 1,093 s each on 16 vCPUs (AMD EPYC, Intel Xeon).", "search by a learned potential (OrbMol-v2) plus a model of solvation, 2 runs (13 atoms): 131 to 310 s each on 16 vCPUs (AMD EPYC).", "relaxation of the lowest candidates by B3LYP-D4 in C-PCM water, in PySCF, 4 runs (3 to 13 atoms): 17 to 164 s each on 4 vCPUs (AMD EPYC).", "vibrations by B3LYP-D4 in C-PCM water, in PySCF, 3 runs (3 to 13 atoms): 7 to 149 s each on 4 vCPUs (AMD EPYC, Intel Xeon).", "search by a learned potential (OrbMol-v2) plus a model of solvation, 2 runs (3 to 8 atoms): 10 to 161 s each on 4 vCPUs (AMD EPYC).", "def2-TZVPD single points in PySCF, in four functionals in SMD water, and in ωB97M-V also in C-PCM and a vacuum, 5 runs (26 atoms): 529 to 616 s each on 8 vCPUs (AMD EPYC).", "def2-TZVPD single points in PySCF, in four functionals in SMD water, and in ωB97M-V also in C-PCM and a vacuum, 4 runs (3 to 13 atoms): 18 to 250 s each on 4 vCPUs (AMD EPYC)."]}